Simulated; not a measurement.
{"property": "hyperfine couplings of a paramagnetic defect, as ESR and ENDOR would see them", "host": "diamond", "formula": "C", "defect": "Mg on a site of C next to S on a site of C", "symbol": "Mg_C–S_C", "charge": 1, "spin_S": "1/2", "method": "Every coupling is calculated by DFT, and not measured, in the plane-wave PAW program VASP 6.6.1 (a patched build), with the tensors as in Szász, Hornos, Marsman and Gali (Phys. Rev. B 88, 075202). Each is under its method's name: the screened hybrid HSE06; DD-PBE0, an unscreened hybrid with a share of 1/ε∞ = 0.173 of exact exchange (with ε∞ from r²SCAN in our DFT code); the meta-GGA r²SCAN; or the GGA PBEsol. With less exact exchange a trapped carrier tends to spread further. The cell has 216 sites, on r²SCAN's lattice from our DFT code, with the Γ point alone, a cutoff of 405 eV and the PAW files C, Mg_pv and S_GW. The starting structure and the spin came from an earlier search over sites, shapes and spins, in r²SCAN and HSE06 in our DFT code. Further HSE06 relaxations in that program led to a lower state, which is the one used here. HSE06 relaxed it at that spin, aiming at forces under 0.05 eV/Å. Each method was then made self-consistent at that one structure and spin, from HSE06's orbitals. The contact term includes VASP's perturbative term for the core's polarisation at C, which VASP finds with a GGA's potential in every method. It leaves out the frozen core's polarisation at Mg and S. The calculation is scalar-relativistic, with no spin–orbit coupling, and so has no g shift and no orbital term. It has no vibrations either. Nuclear spins, moments and abundances are from EasySpin's table, after Stone (IAEA INDC(NDS)-0658 and 0650).", "lab_check": "For nuclei other than transition-metal guests' own, the method passed its check against 73 measured couplings of 45 centres: HSE06's median error in a coupling's size was 7%, with 65 within 30%. DD-PBE0's was 7%, r²SCAN's 10% and PBEsol's 19%. HSE06's median error in 16 measured quadrupole couplings' sizes was 8%, and 58 of 71 centres had the point group of their source's model. Signs weren't checked, and many of the measured values were read from abstracts or from others' tables. Another 8 measured centres have no finished calculation.", "known_error": "In tests in HSE06 on a few centres, the largest coupling of the atom with the most spin changed by up to 7% in a cell twice as large (5 centres, in SiC, AlN, Si₃N₄ and HfO₂), by up to 3% with a higher cutoff and finer grids (9 centres), and by under 1% when relaxed further (10). In the first two of those tests, weaker couplings changed by up to 11% and 6%. All of those were at the Γ point. For five more centres in smaller cells of InGaZnO₄, In₂O₃ and ZnO, three of them at a mean-value point, the higher cutoff and finer grids changed none by over 4%. In narrower gaps the spin reaches further, and the errors are larger: for Se⁺ in Si, in PBEsol, 512 sites on a mesh changed the nearest Si's coupling by about 20%, and a weaker one by over a factor of two. Each PAW file was tested on a few small radicals or free ions, against all-electron X2C in PySCF in the same functional, with the coupling's operator by our own code. Each isotope below has VASP's error in a for the worst test with s-like spin, and for the worst with pure p or d spin, whose a comes from polarisation alone, where there was such a test. Those errors are percentages of the all-electron HSE06 value, and a positive one lies on the side away from zero. With p or d spin, much of r²SCAN's and PBEsol's difference from HSE06 in a is this error in the core's treatment, so b and the atoms' spins compare the functionals more fairly. The field gradients weren't tested in that way. Quadrupole couplings of B, Zn, Ga, Ge and In may be somewhat off. Searching 61 defects again, with three times the random moves, found a lower state at 7 of their 183 stable charges (4%).", "definitions": "Couplings are for H = S·A·I, with the state's whole spin S, and include the sign of the isotope's magnetic moment. The isotropic part a is the contact term. The axial part b is half of the dipolar principal value of largest size, so an axial tensor has a + 2b along its axis and a − b across it. At g = 2, 28.0 MHz splits a line by 1 mT. Vzz is the electric field gradient's principal value of largest size, and η is |Vxx − Vyy|/|Vzz|. In the methods other than HSE06, b and Vzz are from the principal values whose axes lie nearest to HSE06's. An atom's spin is the net spin, in electrons, of all the space that is nearer to it than to any other atom, so a vacancy's is shared among its neighbours. The parts by angular momentum are those within its PAW sphere, which misses much of a diffuse orbital and can take in some of a neighbour's. Places are in Å from the defect's middle. They and the axes are in the Cartesian frame of the primitive cell below. A small v is a vacancy.", "structure_in_HSE06": {"in_words": "One S lies on a 4-fold site of C, with 3 C at 1.72 to 1.74 Å and 1 Mg at 2.18 Å. One Mg lies 0.79 Å from a 4-fold site of C, with 9 C at 1.80 to 2.34 Å and 1 S at 2.18 Å. Those two atoms are 2.18 Å apart.", "atoms_as_element_x_y_z_spin": ["S -0.63 0.63 -0.62 0.03", "Mg 0.63 -0.63 0.62 0.06", "C 0.24 1.70 -1.66 0.00", "C -1.70 -0.24 -1.66 0.00", "C -1.67 1.67 0.30 0.02", "C 1.19 0.97 1.23 0.00", "C -0.97 -1.19 1.23 0.00", "C 1.26 -1.26 -0.99 0.57", "C 2.00 -2.00 0.15 0.01", "C 1.98 -0.08 2.03 0.00", "C 0.08 -1.98 2.03 0.00"]}, "spin_on_all_atoms_by_element": {"HSE06": {"C": 0.92, "Mg": 0.06, "S": 0.03}, "DD-PBE0": {"C": 0.92, "Mg": 0.06, "S": 0.03}, "r²SCAN": {"C": 0.92, "Mg": 0.05, "S": 0.03}, "PBEsol": {"C": 0.93, "Mg": 0.05, "S": 0.02}}, "isotopes": {"³³S": {"I": "3/2", "γ/2π_MHz/T": 3.272, "Q_barn": -0.0678, "natural_abundance_percent": 0.76, "tests_on_radicals": {"with s-like spin": {"all_electron_a_in_HSE06_MHz": 230, "VASP's_error_percent": {"HSE06": 1, "r²SCAN": -3, "PBEsol": 3}}, "with pure p spin": {"all_electron_a_in_HSE06_MHz": 34.3, "VASP's_error_percent": {"HSE06": -1, "r²SCAN": -18, "PBEsol": 18}}, "VASP's_error_in_b_in_HSE06_percent": 0}}, "²⁵Mg": {"I": "5/2", "γ/2π_MHz/T": -2.608, "Q_barn": 0.199, "natural_abundance_percent": 10.0, "tests_on_radicals": {"with s-like spin": {"all_electron_a_in_HSE06_MHz": -177, "VASP's_error_percent": {"HSE06": 0, "r²SCAN": -6, "PBEsol": 0}}, "VASP's_error_in_b_in_HSE06_percent": 1}}, "¹³C": {"I": "1/2", "γ/2π_MHz/T": 10.708, "natural_abundance_percent": 1.07, "tests_on_radicals": {"with s-like spin": {"all_electron_a_in_HSE06_MHz": 288, "VASP's_error_percent": {"HSE06": 1, "r²SCAN": 9, "PBEsol": 5}}, "with pure p spin": {"all_electron_a_in_HSE06_MHz": 83.2, "VASP's_error_percent": {"HSE06": 5, "r²SCAN": 40, "PBEsol": 19}}, "VASP's_error_in_b_in_HSE06_percent": 3}}}, "about_the_shells": "No symmetry was imposed on the runs. The approximate point group has those of the crystal's operations that keep the nearby atoms within 0.07 Å (0.2 Å in a flexible network, if its bonds match), and the main spins and their couplings within 15%, in HSE06 or on a mesh if one was run. Spins and tensors are averaged over it, since the supercell and its k-point often have less symmetry than the defect. Where they split like nuclei by more than that, the group found is too low. A shell is the nuclei of one element that lie about as far from the defect's middle and whose principal values match within about 5% of the largest, by symmetry or by chance. Its values are their mean, and its place, neighbours and axis are those of one of them. Only the defect's own atoms, those with the most spin and the most strongly coupled are given, and none that lies nearly as close to the defect's image in the next cell. The values are for one frozen structure, whose spin can be gathered on fewer atoms than ESR finds. A real centre that hops or tunnels between like distortions shows their average, and one on another of the host's sites may differ.", "approximate_point_group": "Cs", "shells": [{"nucleus": "³³S", "count": 1, "role": "the defect's own", "place_Å": "-0.63 0.63 -0.62", "from_the_nearest_atom_with_the_most_spin_Å": 2.71, "neighbours": "3 C at 1.72 to 1.74 Å and 1 Mg at 2.18 Å", "spin_on_each_atom": {"HSE06": 0.028, "DD-PBE0": 0.027, "r²SCAN": 0.026, "PBEsol": 0.021}, "spin_in_its_sphere_in_HSE06": {"s": 0.005, "p": 0.011, "d": 0.006}, "isotropic_a_MHz": {"HSE06": 28.3, "DD-PBE0": 23.4, "r²SCAN": 25.0, "PBEsol": -6.93}, "axial_b_MHz": {"HSE06": 2.87, "DD-PBE0": 2.54, "r²SCAN": 2.58, "PBEsol": 0.43}, "principal_values_in_HSE06_MHz": [34.0, 26.5, 24.3], "axis_of_b_in_HSE06": "0.52 -0.52 0.68", "quadrupole_coupling_eQVzz/h_MHz": {"HSE06": 31.7, "DD-PBE0": 31.4, "r²SCAN": 30.5, "PBEsol": 31.2}, "η_in_HSE06": 0.03}, {"nucleus": "²⁵Mg", "count": 1, "role": "the defect's own", "place_Å": "0.63 -0.63 0.62", "from_the_nearest_atom_with_the_most_spin_Å": 1.84, "neighbours": "9 C at 1.80 to 2.34 Å and 1 S at 2.18 Å", "spin_on_each_atom": {"HSE06": 0.058, "DD-PBE0": 0.056, "r²SCAN": 0.053, "PBEsol": 0.05}, "spin_in_its_sphere_in_HSE06": {"s": 0.008, "p": 0.024, "d": 0.016}, "isotropic_a_MHz": {"HSE06": -18.8, "DD-PBE0": -15.5, "r²SCAN": -14.8, "PBEsol": 2.49}, "axial_b_MHz": {"HSE06": -4.61, "DD-PBE0": -4.59, "r²SCAN": -4.58, "PBEsol": -4.96}, "principal_values_in_HSE06_MHz": [-28.0, -14.2, -14.2], "axis_of_b_in_HSE06": "-0.32 0.32 0.89", "quadrupole_coupling_eQVzz/h_MHz": {"HSE06": 25.1, "DD-PBE0": 24.7, "r²SCAN": 24.8, "PBEsol": 22.7}, "η_in_HSE06": 0.84}, {"nucleus": "¹³C", "count": 1, "role": "the one with the most spin in HSE06", "place_Å": "1.26 -1.26 -0.99", "neighbours": "3 C at 1.47 to 1.54 Å and 1 Mg at 1.84 Å", "spin_on_each_atom": {"HSE06": 0.575, "DD-PBE0": 0.549, "r²SCAN": 0.557, "PBEsol": 0.388}, "spin_in_its_sphere_in_HSE06": {"s": 0.025, "p": 0.38}, "isotropic_a_MHz": {"HSE06": 87.2, "DD-PBE0": 75.3, "r²SCAN": 122, "PBEsol": 36.3}, "core's_part_of_a_in_HSE06_MHz": -83.6, "axial_b_MHz": {"HSE06": 70.1, "DD-PBE0": 67.5, "r²SCAN": 70.6, "PBEsol": 47.2}, "principal_values_in_HSE06_MHz": [227, 17.4, 16.7], "axis_of_b_in_HSE06": "-0.56 0.56 0.60"}, {"nucleus": "¹³C", "count": 2, "place_Å": "1.06 -2.87 -2.51", "from_the_nearest_atom_with_the_most_spin_Å": 2.23, "neighbours": "4 C at 1.52 to 1.55 Å", "spin_on_each_atom": {"HSE06": 0.052, "DD-PBE0": 0.051, "r²SCAN": 0.051, "PBEsol": 0.045}, "spin_in_its_sphere_in_HSE06": {"s": 0.006, "p": 0.033}, "isotropic_a_MHz": {"HSE06": 38.3, "DD-PBE0": 36.4, "r²SCAN": 40.9, "PBEsol": 27.1}, "core's_part_of_a_in_HSE06_MHz": -6.38, "axial_b_MHz": {"HSE06": 6.93, "DD-PBE0": 6.94, "r²SCAN": 7.02, "PBEsol": 6.05}, "principal_values_in_HSE06_MHz": [52.2, 31.6, 31.2], "axis_of_b_in_HSE06": "-0.44 0.64 0.63"}, {"nucleus": "¹³C", "count": 1, "place_Å": "2.88 -2.88 -0.71", "from_the_nearest_atom_with_the_most_spin_Å": 2.3, "neighbours": "4 C at 1.51 to 1.55 Å", "spin_on_each_atom": {"HSE06": 0.035, "DD-PBE0": 0.034, "r²SCAN": 0.034, "PBEsol": 0.028}, "spin_in_its_sphere_in_HSE06": {"s": 0.004, "p": 0.022}, "isotropic_a_MHz": {"HSE06": 22.8, "DD-PBE0": 21.4, "r²SCAN": 24.3, "PBEsol": 14.2}, "core's_part_of_a_in_HSE06_MHz": -4.36, "axial_b_MHz": {"HSE06": 4.88, "DD-PBE0": 4.86, "r²SCAN": 4.92, "PBEsol": 3.81}, "principal_values_in_HSE06_MHz": [32.6, 18.2, 17.6], "axis_of_b_in_HSE06": "-0.65 0.65 0.40"}, {"nucleus": "¹³C", "count": 2, "place_Å": "1.98 -0.16 -1.63", "from_the_nearest_atom_with_the_most_spin_Å": 1.47, "neighbours": "4 C at 1.47 to 1.56 Å", "spin_on_each_atom": {"HSE06": 0.007, "DD-PBE0": 0.01, "r²SCAN": 0.005, "PBEsol": 0.018}, "spin_in_its_sphere_in_HSE06": {"s": -0.003, "p": -0.004}, "isotropic_a_MHz": {"HSE06": -22.1, "DD-PBE0": -19.9, "r²SCAN": -19.2, "PBEsol": -11.7}, "core's_part_of_a_in_HSE06_MHz": 0.23, "axial_b_MHz": {"HSE06": 2.62, "DD-PBE0": 2.78, "r²SCAN": 2.72, "PBEsol": 2.96}, "principal_values_in_HSE06_MHz": [-26.0, -23.4, -16.8], "axis_of_b_in_HSE06": "-0.68 0.24 0.69"}, {"nucleus": "¹³C", "count": 1, "place_Å": "2.00 -2.00 0.15", "from_the_nearest_atom_with_the_most_spin_Å": 1.54, "neighbours": "4 C at 1.51 to 1.59 Å and 1 Mg at 1.99 Å", "spin_on_each_atom": {"HSE06": 0.006, "DD-PBE0": 0.007, "r²SCAN": 0.004, "PBEsol": 0.009}, "spin_in_its_sphere_in_HSE06": {"s": -0.003, "p": -0.003}, "isotropic_a_MHz": {"HSE06": -18.0, "DD-PBE0": -16.4, "r²SCAN": -15.4, "PBEsol": -10.1}, "core's_part_of_a_in_HSE06_MHz": 0.08, "axial_b_MHz": {"HSE06": 2.65, "DD-PBE0": 2.7, "r²SCAN": 2.84, "PBEsol": 2.09}, "principal_values_in_HSE06_MHz": [-21.6, -19.8, -12.7], "axis_of_b_in_HSE06": "0.71 -0.71 -0.01"}, {"nucleus": "¹³C", "count": 2, "place_Å": "0.16 -3.74 -3.38", "from_the_nearest_atom_with_the_most_spin_Å": 3.62, "neighbours": "4 C at 1.52 to 1.54 Å", "spin_on_each_atom": {"HSE06": 0.015, "DD-PBE0": 0.015, "r²SCAN": 0.015, "PBEsol": 0.014}, "spin_in_its_sphere_in_HSE06": {"s": 0.002, "p": 0.009}, "isotropic_a_MHz": {"HSE06": 11.0, "DD-PBE0": 10.6, "r²SCAN": 11.9, "PBEsol": 7.83}, "core's_part_of_a_in_HSE06_MHz": -1.81, "axial_b_MHz": {"HSE06": 2.25, "DD-PBE0": 2.28, "r²SCAN": 2.39, "PBEsol": 2.13}, "principal_values_in_HSE06_MHz": [15.5, 8.84, 8.67], "axis_of_b_in_HSE06": "0.37 0.66 0.65"}], "agreement_between_methods": {"about": "Each is against HSE06. The overlap is 1 − Σ|s − s′|/Σ(|s| + |s′|) over all atoms, and is 1 where their spins are the same. The counts and the mean are over the shells above that have a principal value of 5 MHz or more in HSE06, and the mean is of the changes' sizes, in the principal value whose axis lies nearest to that of HSE06's largest.", "DD-PBE0": {"overlap_of_the_atoms'_spins": 0.97, "shells_with_the_same_sign_of_a": "8 of 8", "same_strongest_shell": true, "mean_change_in_the_largest_principal_value_percent": 8}, "r²SCAN": {"overlap_of_the_atoms'_spins": 0.97, "shells_with_the_same_sign_of_a": "8 of 8", "same_strongest_shell": true, "mean_change_in_the_largest_principal_value_percent": 10}, "PBEsol": {"overlap_of_the_atoms'_spins": 0.77, "shells_with_the_same_sign_of_a": "6 of 8", "same_strongest_shell": true, "mean_change_in_the_largest_principal_value_percent": 49}}, "host_crystal": {"space_group": "Fd-3m", "primitive_cell_Å": ["0.0000 1.7799 -1.7799", "-1.7799 -1.7799 0.0000", "0.0000 1.7799 1.7799"], "supercell_matrix": [[-3, 0, 3], [-3, 0, -3], [-3, -6, -3]], "nearest_image_Å": 10.7}, "run_times": ["a rough start in PBEsol or PBEsol+U, an HSE06 relaxation, and the couplings in HSE06 and then in the three other methods, in VASP (216 atoms): 2,559 s on 16 vCPUs (AMD EPYC)."]}